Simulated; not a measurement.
{"material": "amorphous SiO₂/largely crystalline HfO₂ with an oxide layer of 50% Nb and 50% Y", "family": "dipole layers between amorphous silica and largely crystalline hafnia", "design": {"dopant": "Nb", "codopant": "Y", "share": 50}, "added_cations_1e14_per_cm2": {"Nb": 3.63, "Y": 3.63}, "method": "Learned potentials made this structure. NEP89 quenched the two films, and PET-MAD relaxed them, and then, with every mass set to 25 u, melted the middle of the stack at 5000 K, held it at 3200 K for 4.5 ps, cooled it to 1400 K in 9 ps and then to 100 K, and relaxed it. r²SCAN at 500 eV (PAW, Γ point, dipole correction) then relaxed it for up to 12 steps, towards 0.12 eV/Å. Atoms tagged 0 stayed where the potentials put them, and those tagged 2 moved as one body. The undoped stacks' and crystalline oxides' values were calculated beforehand in the DFT code, with the same PAW files. A threshold shift is the vacuum step of a blank, which is the same stack with a layer of HfO₂, less this stack's.", "check_against_measurements": "This method missed its check: for six elements, differences between mean shifts were 0.32 V off, where 0.25 was allowed and predicting no change gives 0.44. That supports a large change's direction, and not its size. The other quantities are unchecked. No measured shift was compared for Nb. Measured with Y alone, in other stacks: −0.14 V for 0.1 nm of its oxide, and −0.22 V for 0.7 nm (Zheng et al., IEEE Transactions on Electron Devices, 2022).", "limits": "There is no silicon channel, gate metal or fixed charge, and the layer was put at the interface by hand. The potentials have no explicit long-range electrostatics. PET-MAD's energies favour large dipoles more than r²SCAN's do, so it probably exaggerates differences between layers. The slab's free faces can set its gap. The melt's height is fixed by an assumed volume for each oxide, which the added thickness mostly repeats.", "note": "This is one small glass. Its step scatters from glass to glass by 0.6 to 1.2 V, depending on the layer, so only the mean of many is a prediction. A state's shares are as the DFT code divides it among the atoms, and another division would give other shares.", "zero_of_the_shifts": "The blank only adds HfO₂ to HfO₂, which should shift nothing, yet its vacuum step lies 0.26 ± 0.05 V from that of the stack with no layer, for an unknown cause. So the zero of these shifts is unsure by about that much, and those from the blank were mostly more negative than the measured ones. This layer's mean shift is negative from the blank and positive from the stack with no layer, so the calculation doesn't show which way it moves a threshold.", "threshold_shift_of_all_cells_V": {"mean": -0.158, "standard_error": 0.061, "cells": 126, "mean_from_the_stack_with_no_layer": 0.104}, "r2SCAN": {"vacuum_step_hafnia_less_silica_eV": -2.625, "slab_gap_eV": 3.555, "highest_filled_state_shares": {"O": 0.95, "Si": 0.02, "Hf": 0.01, "Y": 0.01, "Nb": 0.01}, "lowest_empty_state_shares": {"O": 0.39, "Si": 0.0, "Hf": 0.61, "Y": 0.0, "Nb": 0.0}, "threshold_shift_V": 1.256, "largest_force_left_eV_per_angstrom": 0.071, "dopants": {"Nb": {"effective_coordination_number": 4.31, "oxygen_bond_angstrom": 1.899, "share_of_its_oxygens_on_Si": 0.44, "share_of_its_oxygens_on_Hf": 0.28}, "Y": {"effective_coordination_number": 4.82, "oxygen_bond_angstrom": 2.243, "share_of_its_oxygens_on_Si": 0.35, "share_of_its_oxygens_on_Hf": 0.5}}, "Si_O_Si_bridges": 41, "oxygens_on_one_Si": 14, "O_O_bonds": 0}, "structure_from_the_learned_potentials": {"cell_angstrom": [10.5, 10.5, 29.0], "elements": "O O Si O O O O Si Si O O Si O O O Si O O Si Si Si O O Si O O O Si O O Si Si O O O O O Si Si O O O Si Si O O Si O O Si O O O O O O O O O Si O Si Si O O O O Si Si O O Si Hf O O O Hf Hf O O O Hf O Hf O Hf Hf O O Hf Hf O O O O Hf O O O O Hf Hf O Hf Hf O O O O O O O O O Hf Hf Hf Hf O O O O O Hf O O Hf O O O O Hf O O O Hf Hf O O O Hf O O O Y Y Nb O O O O O O O O O O O O Nb Nb Y O Nb O Y O O", "tags": "100010111010110001101101111100110011101101010001000101011110010100001000112212121111212222222122211212122112112211121222122111111112122211221221111111111111111111111111", "positions_angstrom": [[9.765, 2.716, 10.377], [0.514, 7.755, 7.846], [7.578, 5.099, 5.885], [5.448, 2.96, 7.239], [3.165, 0.255, 10.973], [6.96, 9.418, 5.668], [9.106, 8.013, 11.577], [10.257, 3.608, 11.666], [2.697, 0.507, 9.398], [1.35, 4.02, 5.3], [9.943, 0.079, 11.028], [0.034, 3.964, 6.285], [1.285, 1.283, 9.536], [4.391, 2.921, 11.924], [3.249, 5.728, 5.531], [6.077, 6.374, 8.139], [7.47, 6.648, 5.311], [9.807, 6.367, 9.531], [10.207, 1.217, 9.876], [3.808, 7.034, 6.295], [5.56, 2.952, 10.747], [9.616, 2.951, 13.002], [5.039, 7.69, 5.466], [5.606, 7.474, 13.464], [1.022, 6.978, 11.474], [7.632, 9.811, 10.255], [5.968, 1.408, 10.334], [5.055, 7.879, 10.406], [6.71, 7.757, 7.572], [0.316, 5.029, 7.476], [6.349, 0.015, 9.571], [3.359, 0.409, 12.621], [4.504, 6.445, 7.669], [2.979, 3.756, 7.372], [1.348, 3.622, 11.66], [2.862, 9.536, 13.358], [9.564, 5.196, 11.786], [4.164, 3.02, 8.196], [9.957, 6.7, 11.104], [6.683, 6.187, 13.599], [4.05, 3.232, 5.048], [1.902, 5.885, 9.327], [5.555, 2.891, 5.633], [8.666, 9.634, 11.486], [9.461, 0.794, 8.479], [3.743, 1.508, 8.604], [9.966, 0.881, 6.949], [5.224, 9.33, 9.678], [0.534, 10.145, 6.637], [2.902, 4.169, 5.78], [2.411, 9.718, 8.376], [5.948, 6.656, 9.737], [6.595, 4.036, 5.12], [6.791, 3.794, 11.269], [0.008, 2.388, 6.673], [2.47, 1.678, 13.247], [5.506, 7.968, 11.944], [3.162, 5.437, 11.823], [1.527, 7.394, 14.318], [0.559, 6.25, 8.487], [9.084, 4.483, 5.719], [1.998, 8.946, 14.598], [1.488, 8.949, 7.29], [4.731, 3.716, 9.539], [8.576, 0.774, 6.139], [6.12, 1.372, 5.458], [6.996, 5.216, 7.42], [7.029, 0.372, 6.394], [2.412, 6.438, 10.784], [2.605, 8.134, 6.404], [6.599, 0.377, 8.018], [6.583, 7.89, 5.947], [1.621, 1.861, 18.307], [6.225, 0.724, 15.863], [6.482, 5.522, 23.944], [1.562, 0.274, 22.138], [4.121, 3.816, 19.636], [2.674, 9.021, 22.42], [6.372, 6.196, 16.486], [9.339, 3.772, 21.94], [8.984, 5.419, 14.86], [1.61, 5.682, 18.525], [1.026, 5.792, 16.602], [9.013, 3.71, 19.798], [4.039, 2.024, 23.908], [1.977, 9.054, 18.048], [0.087, 0.271, 23.525], [4.093, 0.275, 21.944], [9.288, 2.024, 23.899], [2.676, 2.024, 22.429], [7.923, 5.521, 22.416], [9.286, 5.527, 23.895], [6.483, 9.017, 23.944], [2.896, 2.027, 20.28], [1.23, 2.022, 23.952], [5.338, 0.268, 23.529], [4.09, 3.771, 21.945], [8.516, 8.989, 20.135], [5.279, 2.202, 19.357], [6.809, 3.769, 22.137], [4.212, 7.14, 19.841], [5.337, 7.269, 23.522], [10.438, 5.183, 19.49], [5.337, 3.77, 23.53], [7.925, 2.021, 22.422], [8.061, 5.528, 20.317], [7.735, 3.796, 18.249], [1.56, 3.772, 22.139], [3.277, 9.008, 20.09], [4.319, 7.086, 14.315], [9.337, 7.271, 21.933], [6.81, 0.27, 22.135], [10.407, 2.343, 19.3], [6.915, 2.311, 13.815], [7.668, 7.078, 15.215], [0.085, 3.772, 23.528], [7.329, 8.944, 18.37], [2.673, 5.524, 22.422], [1.229, 5.524, 23.946], [9.341, 0.276, 21.937], [0.859, 10.499, 19.212], [4.088, 7.269, 21.938], [6.482, 2.018, 23.948], [4.234, 0.45, 19.775], [5.375, 5.406, 20.097], [4.948, 4.511, 17.821], [9.527, 0.463, 19.798], [8.405, 0.286, 18.176], [0.813, 7.575, 19.114], [2.818, 5.583, 20.268], [6.509, 8.549, 14.305], [0.084, 7.271, 23.52], [8.112, 1.955, 20.348], [1.556, 7.272, 22.128], [4.04, 9.02, 23.895], [7.923, 9.02, 22.414], [6.648, 5.564, 18.446], [9.534, 7.848, 14.822], [6.807, 7.271, 22.127], [1.231, 9.018, 23.944], [9.509, 7.046, 19.818], [9.289, 9.022, 23.89], [4.038, 5.524, 23.9], [2.427, 3.792, 18.374], [7.705, 4.223, 13.123], [0.438, 1.772, 14.457], [0.362, 5.971, 14.864], [3.156, 7.06, 18.054], [3.763, 4.243, 14.418], [8.02, 10.208, 12.849], [3.096, 0.371, 18.125], [1.032, 1.97, 16.498], [8.335, 7.027, 18.247], [5.874, 10.269, 18.818], [4.948, 0.446, 13.09], [9.03, 0.771, 15.252], [7.825, 8.836, 16.438], [0.142, 9.24, 17.162], [3.463, 7.596, 10.405], [2.984, 3.791, 12.812], [6.61, 0.564, 14.051], [4.192, 5.769, 15.957], [1.144, 4.507, 14.126], [9.559, 9.565, 15.744], [0.685, 9.972, 14.583], [6.74, 1.69, 17.772], [2.572, 8.975, 16.119], [5.888, 7.585, 18.888]]}, "structure_after_r2SCAN": {"cell_angstrom": [10.5, 10.5, 29.0], "elements": "O O Si O O O O Si Si O O Si O O O Si O O Si Si Si O O Si O O O Si O O Si Si O O O O O Si Si O O O Si Si O O Si O O Si O O O O O O O O O Si O Si Si O O O O Si Si O O Si Hf O O O Hf Hf O O O Hf O Hf O Hf Hf O O Hf Hf O O O O Hf O O O O Hf Hf O Hf Hf O O O O O O O O O Hf Hf Hf Hf O O O O O Hf O O Hf O O O O Hf O O O Hf Hf O O O Hf O O O Y Y Nb O O O O O O O O O O O O Nb Nb Y O Nb O Y O O", "tags": "100010111010110001101101111100110011101101010001000101011110010100001000112212121111212222222122211212122112112211121222122111111112122211221221111111111111111111111111", "positions_angstrom": [[9.744, 2.719, 10.309], [0.514, 7.755, 7.846], [7.578, 5.099, 5.885], [5.448, 2.96, 7.239], [3.194, 0.211, 10.906], [6.96, 9.418, 5.668], [9.117, 7.992, 11.523], [10.261, 3.581, 11.6], [2.695, 0.507, 9.368], [1.35, 4.02, 5.3], [9.936, 0.083, 11.017], [0.034, 3.964, 6.285], [1.286, 1.28, 9.538], [4.434, 2.882, 11.889], [3.249, 5.728, 5.531], [6.077, 6.374, 8.139], [7.47, 6.648, 5.311], [9.796, 6.338, 9.511], [10.209, 1.217, 9.858], [3.808, 7.034, 6.295], [5.581, 2.913, 10.701], [9.602, 2.89, 12.909], [5.039, 7.69, 5.466], [5.601, 7.404, 13.355], [1.025, 6.97, 11.434], [7.626, 9.778, 10.228], [5.961, 1.363, 10.324], [5.045, 7.868, 10.357], [6.71, 7.757, 7.572], [0.316, 5.029, 7.476], [6.342, -0.016, 9.548], [3.377, 0.32, 12.533], [4.504, 6.445, 7.669], [2.979, 3.756, 7.372], [1.352, 3.531, 11.575], [2.892, 9.407, 13.195], [9.611, 5.176, 11.774], [4.164, 3.02, 8.196], [9.964, 6.677, 11.074], [6.69, 6.122, 13.437], [4.05, 3.232, 5.048], [1.899, 5.86, 9.312], [5.555, 2.891, 5.633], [8.677, 9.598, 11.433], [9.461, 0.794, 8.479], [3.743, 1.508, 8.604], [9.966, 0.881, 6.949], [5.214, 9.306, 9.619], [0.534, 10.145, 6.637], [2.902, 4.169, 5.78], [2.411, 9.718, 8.376], [5.947, 6.637, 9.734], [6.595, 4.036, 5.12], [6.841, 3.734, 11.184], [0.008, 2.388, 6.673], [2.484, 1.574, 13.152], [5.513, 7.996, 11.881], [3.138, 5.382, 11.784], [1.535, 7.256, 14.169], [0.559, 6.25, 8.487], [9.084, 4.483, 5.719], [2.018, 8.802, 14.41], [1.488, 8.949, 7.29], [4.74, 3.711, 9.532], [8.576, 0.774, 6.139], [6.12, 1.372, 5.458], [6.996, 5.216, 7.42], [7.029, 0.372, 6.394], [2.416, 6.413, 10.758], [2.605, 8.134, 6.404], [6.599, 0.377, 8.018], [6.583, 7.89, 5.947], [1.68, 1.691, 18.076], [6.248, 0.546, 15.769], [6.529, 5.331, 23.692], [1.61, 0.083, 21.886], [4.162, 3.64, 19.394], [2.721, 8.83, 22.168], [6.39, 6.05, 16.302], [9.387, 3.581, 21.688], [8.974, 5.286, 14.754], [1.638, 5.497, 18.298], [0.962, 5.67, 16.433], [9.07, 3.534, 19.549], [4.087, 1.833, 23.656], [2.0, 8.879, 17.819], [0.135, 0.079, 23.273], [4.14, 0.083, 21.692], [9.336, 1.832, 23.648], [2.724, 1.832, 22.177], [7.971, 5.33, 22.164], [9.334, 5.335, 23.644], [6.531, 8.826, 23.693], [2.93, 1.85, 20.043], [1.278, 1.831, 23.7], [5.386, 0.077, 23.277], [4.138, 3.58, 21.693], [8.561, 8.805, 19.905], [5.314, 2.023, 19.159], [6.857, 3.578, 21.885], [4.251, 6.961, 19.595], [5.384, 7.078, 23.271], [10.482, 5.007, 19.276], [5.385, 3.579, 23.278], [7.973, 1.83, 22.17], [8.098, 5.349, 20.071], [7.805, 3.635, 18.007], [1.608, 3.581, 21.887], [3.308, 8.819, 19.868], [4.314, 6.964, 14.174], [9.385, 7.079, 21.681], [6.857, 0.079, 21.883], [10.44, 2.162, 19.031], [6.904, 2.215, 13.771], [7.686, 6.967, 15.053], [0.132, 3.58, 23.276], [7.366, 8.78, 18.156], [2.721, 5.332, 22.17], [1.277, 5.333, 23.694], [9.389, 0.084, 21.686], [0.904, 10.326, 18.975], [4.135, 7.078, 21.686], [6.53, 1.827, 23.697], [4.269, 0.266, 19.53], [5.413, 5.23, 19.871], [5.016, 4.312, 17.61], [9.578, 0.293, 19.552], [8.467, 0.099, 17.948], [0.864, 7.393, 18.903], [2.861, 5.4, 20.034], [6.482, 8.462, 14.225], [0.132, 7.08, 23.268], [8.15, 1.78, 20.093], [1.604, 7.081, 21.876], [4.088, 8.828, 23.643], [7.971, 8.829, 22.162], [6.696, 5.386, 18.227], [9.536, 7.72, 14.58], [6.855, 7.08, 21.875], [1.279, 8.827, 23.693], [9.551, 6.866, 19.567], [9.336, 8.831, 23.638], [4.086, 5.333, 23.648], [2.471, 3.626, 18.131], [7.686, 4.109, 13.054], [0.441, 1.656, 14.264], [0.34, 5.848, 14.684], [3.201, 6.858, 17.812], [3.74, 4.11, 14.352], [8.046, 10.114, 12.826], [3.141, 0.191, 17.894], [1.08, 1.791, 16.287], [8.391, 6.854, 17.999], [5.931, 10.099, 18.637], [4.953, 0.366, 13.011], [9.07, 0.665, 15.124], [7.876, 8.692, 16.248], [0.189, 9.042, 16.922], [3.458, 7.574, 10.385], [2.982, 3.71, 12.726], [6.602, 0.453, 13.961], [4.206, 5.651, 15.81], [1.15, 4.379, 13.996], [9.591, 9.44, 15.524], [0.704, 9.831, 14.379], [6.811, 1.548, 17.61], [2.624, 8.84, 15.913], [5.936, 7.408, 18.676]]}, "run_times": ["melt and quench of 2 cells with the learned potential PET-MAD, 64 runs (168 atoms): 2,430 to 6,181 s each on 4 vCPUs (AMD EPYC, Intel Xeon).", "r²SCAN relaxation, 128 runs (168 atoms): 105 to 1,023 s each on 16 vCPUs (AMD EPYC, Intel Xeon).", "HSE06 single point, 4 runs (168 atoms): 433 to 1,474 s each on 16 vCPUs (AMD EPYC, Intel Xeon)."]}